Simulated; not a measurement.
{"formula": "SrNiCu", "space_group": "P-6m2", "property": "orbital make-up of the electronic states", "method": {"name": "r²SCAN, with Löwdin's projections of the states", "program": "our DFT code", "known_error": "In our tests on 61 crystals, our DFT code and VASP agreed within 0.05 eV on a centre and 1 point on a share nine times in ten, but another choice of orbitals often changes a share by 10 to 60% of itself, and typically moves a centre by 0.1 eV, or by 0.3 for an early metal's d and 0.7 for a metal's p."}, "notes": ["Our DFT code projects the states on free atoms' orbitals, made orthogonal by Löwdin's method, and our own script averages over energy, so counts and shares are approximate.", "A shell's centre is the mean energy of the middle 80% of its filled states, over all its element's atoms, and its marks are the means around their 10% and 90% points. Its count includes its share of the bonds, so a formally empty shell has one too.", "Energies are from the Fermi level, and states are counted down to −12 eV. A shell may have gaps between its marks, so its centre is a mean and needn't be a level. Weight in a distant band can pull a mark far out, and the centre too.", "Densities of states are of both spins, and are converged to about 5%, except beside narrow peaks and in dips. Those at the Fermi level are averaged over about 0.1 eV, so beside a steep edge they take in its tail.", "The rest of the states lies in shells that aren't named, such as most elements' outer s, or in no orbital, as between the atoms. Most metals' empty p shells aren't projected on, so their neighbours' counts and shares take in part of that weight.", "The empty d shell of Sr is projected on for the shares, and not for the counts.", "The d shell of Sr is wide enough to take in part of the neighbours' states, so its weight at the Fermi level can be too high."], "values": {"filled_shells": {"Ni 3d": {"electrons_per_atom": 9.1, "centre_eV": -1.21, "lower_mark_eV": -2.5, "upper_mark_eV": -0.7}, "Cu 3d": {"electrons_per_atom": 9.8, "centre_eV": -3.04, "lower_mark_eV": -3.4, "upper_mark_eV": -2.0}}, "states_at_the_fermi_level_per_eV_per_atom": 0.51, "mean_states_per_eV_per_atom_in_ranges_from_the_fermi_level": {"−1.5 to 0 eV": 1.92, "−0.3 to 0 eV": 0.7, "0 to 0.3 eV": 0.53, "0 to 1.5 eV": 0.5}, "shares_at_the_fermi_level_percent": {"Ni 3d": 45, "Sr 4d": 19, "Cu 3d": 12, "the rest": 25}, "states_at_the_fermi_level_per_eV_per_atom_of_its_element": {"Sr 4d": 0.29, "Ni 3d": 0.68, "Cu 3d": 0.18}}, "structure": {"cell": {"a": 4.088, "c": 4.317}, "sites": [["Sr", "1a", 0, 0, 0], ["Ni", "1d", "1/3", "2/3", 0.5], ["Cu", "1f", "2/3", "1/3", 0.5]], "relaxed_in": "r²SCAN", "starting_structure": "a calculated one from the Alexandria database"}, "ground_state": {"method": "r²SCAN", "program": "our DFT code", "energy_above_hull_meV_per_atom": 107, "magnetic_order": "none"}, "notes_on_the_results": {"notes": ["Within 1.5 eV of the Fermi level the density of states, per eV and atom and averaged over about 0.1 eV, is highest (4.67) at −0.90 eV. It stays above half of that from −1.08 to −0.78 eV. Within 1.5 eV of the Fermi level it is lowest (0.29) at −0.50 eV."]}, "run_times": {"this_property": ["Our DFT code, r²SCAN single point with density of states, 2 runs (3 atoms, 800 k-points, 5,415-point k-mesh for the density of states): 48 to 58 s each on 4 vCPUs (Intel Xeon).", "Of these, the runs added for the analysis of the shells (methods run: r²SCAN) used 3.2 vCPU-minutes.", "Of these, the runs added for the analysis of the Fermi level (methods run: r²SCAN) used 3.9 vCPU-minutes.", "A calculation may also rest on runs that weren't added for it."]}}